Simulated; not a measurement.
{"fragment": "NH2NH", "formula": "H3N2", "covered_by": "NH*, 14 in the cell, or 12.5 a nm²", "face": "Mo(110)", "about": "Part of a network of reactions for the thermal atomic layer deposition of Mo on itself. The slab was cut from the crystal at rev-vdW-DF2's lattice (a = 3.149 Å), and is 6.7 Å thick, with its lowest 50% of atoms held. In rev-vdW-DF2's tests of this slab with Cl, CO and an adatom, a finer k-mesh than the energies' moved an energy of adsorption by up to 0.03 eV (1.5%), a wider cell (where the site was the same) by 0.02 eV (0.8%), and more held layers by 0.02 eV (0.9%), where the percentages are of those energies' mean size. ", "method": "Plane-wave PAW DFT in our DFT code. rev-vdW-DF2 made the structures and vibrations, from starts that learned potentials proposed, and r²SCAN+rVV10, optB88-vdW and RPBE are single points on those structures. optB88-vdW is close kin to rev-vdW-DF2, so their agreement shows little. RPBE has no dispersion, so it binds large fragments too weakly, to the slab and to each other. A star marks what is adsorbed. Energies are electronic, with no zero-point energy unless they say so. PET-MAD ran with D3 dispersion. The slab is Mo64, with its lowest 32 atoms held, in a cell of 1.12 nm² by 22.5 Å, with a dipole correction. Its k-mesh is 2×2 shifted for structures and 3×3 for energies, which are extrapolated from a Gaussian smearing of 0.2 eV. Each energy had a search for lower electronic states. rev-vdW-DF2's also tested for a magnet, and the other methods have spin only where it found one. In a bond or a structure the slab's atoms are marked (s) and the layer's (l), and z is from the slab's highest atom under the layer alone. Atoms count as bonded within 1.22 times the sum of their covalent radii plus 0.1 Å, and hollows of different stacking aren't told apart. Wavenumbers are with the slab held still, so by the reduced mass the stretch of a bond to one of its atoms is too low, by up to about half where that atom is much the lighter. The layer is held still too, so the stretch of a heavy atom's bond to one of its light atoms can be several times too low. The layer's copies are spectators, and whatever the equation names is added to them. Every structure has that same count, which stay whole on the slab but are arranged anew, and its energy is taken against the layer alone, as its own search arranged it, which needn't be the lowest way. What is added can squeeze the spectators into the rest of a small cell, which can cost more than on a wide face at this coverage. Only a metal atom that is added, bare or in a complex, may bond to spectators, and not if one of its ligands is their like. Any other bond to one counts as another species, and so as another step. Whether such a layer would form, or last at a process's temperature, isn't tested here.", "the_layer_alone_in_rev-vdW-DF2": {"copies_by_their_bonds": {"N to 3 Mo": 10, "N to 4 Mo": 4}}, "known_errors": ["Against 9 binding energies of H, O and small molecules on Ru, Rh and Ir, derived from measurements, the mean absolute error was 0.33 eV (29% of the mean size) in rev-vdW-DF2, 0.49 (43%) in r²SCAN+rVV10, 0.33 (29%) in optB88-vdW and 0.29 (25%) in RPBE. In rev-vdW-DF2, all of them were too strong. RPBE's error is mostly that of NH₃ and two alkanes, which it binds too weakly or not at all. In rev-vdW-DF2, 7 differences between them of over 0.2 eV (0.61 on average) were 25% off, and 100% had the right sign. So rev-vdW-DF2 missed our pass mark (0.2 eV and 25%, with differences under 50% off and 85% right in sign). Trends between faces are barely tested. No measured case had a halogen, a precursor or a large ligand, or was on Mo or a compound.", "That check is of clean faces. Among spectators only two values were checked, water's binding among O on Ru and CO's barrier to burning among O on Rh (with 0.44 of a layer, against the measured 0.5), and the mean absolute error was 0.18 eV (20% of the mean size) in rev-vdW-DF2, 0.33 (37%) in r²SCAN+rVV10, 0.18 (21%) in optB88-vdW and 0.27 (30%) in RPBE. These are too few for a pass.", "A lower arrangement may exist. A fragment that is no step's reactant has seldom had such a start.", "Of 161 random states and tops on covered faces, a search twice as long from another seed found one lower by over 0.1 eV for 29 (18%), by 1.12 eV at most, and only a higher one for 25. It found one for 1 of the 2 that had none.", "In 14 random cases with no spin in the narrower cells, VASP's r²SCAN+rVV10 gave the saddles' heights over their two ends within 0.008 eV of this program's on average (1.0% of their mean size), and 0.04 eV at worst."], "search": "The learned potential PET-MAD relaxed 72 starts, and then 32 changes to the lowest. Some were set aside, as a spectator broke up (21 starts). Another learned potential relaxed the lowest again. DFT relaxed 5 of the proposed structures.", "reaction": "2 NH3(g) → NH2NH* + 1.5 H2(g)", "its_energy_eV": {"covered": {"rev-vdW-DF2": 1.03, "r²SCAN+rVV10": 1.12, "optB88-vdW": 1.0, "RPBE": 2.08, "range": "1.08 eV, 83% of their mean size (0.12 eV without RPBE)", "signs": "agree"}, "clean": {"rev-vdW-DF2": -0.38, "r²SCAN+rVV10": -0.35, "optB88-vdW": -0.4, "RPBE": 0.56}}, "rise_from_the_clean_face_eV": {"rev-vdW-DF2": 1.41, "r²SCAN+rVV10": 1.47, "optB88-vdW": 1.4, "RPBE": 1.52, "range": "0.12 eV, 8% of their mean size (0.07 eV without RPBE)", "signs": "agree"}, "in_rev-vdW-DF2": {"bonded": "N to 2 Mo", "bonded_on_the_clean_face": "N to 2 Mo; N to 1 Mo", "bonds_to_the_slab_Å": {"N1–Mo(s)": [2.15, 2.21]}, "own_bonds_Å": {"N1–H2": 1.03, "N1–N3": 1.46, "N3–H4": 1.03, "N3–H5": 1.03}, "bader_charge_e": -0.49, "bader_charges_e": {"N1": -0.79, "H2": 0.33, "N3": -0.67, "H4": 0.33, "H5": 0.31}, "work_function_eV": {"the_layer_alone": 2.8, "with_it": 2.86}, "wavenumbers_cm-1": "129 199 281 311 441 459 740 864 1080 1178 1400 1565 3226 3292 3319", "to_the_nearest_spectators_Å": ["H2–N(l) 2.53", "N1–N(l) 2.66", "N1–N(l) 2.75"], "structure_Å": "N1 0.00 0.00 1.54; H2 0.04 -0.94 1.97; N3 0.02 0.92 2.68; H4 -0.16 1.85 2.26; H5 -0.82 0.71 3.23; Mo(s) -1.28 0.20 -0.18; Mo(s) 1.46 0.02 -0.12; N(l) 0.95 -3.14 1.14; N(l) 1.99 1.67 0.99; N(l) -2.17 -1.49 0.76"}, "run_times": ["a search for a fragment's layers with the learned potential PET-MAD (100 atoms): 1,037 s on 16 vCPUs (AMD EPYC).", "anneals by molecular dynamics, and relaxations with a learned potential, and not DFT (92 atoms): 89 s on one shared H100.", "relaxations with a learned potential, and not DFT, 2 runs (92 to 97 atoms): 1 s each on one shared H100.", "rev-vdW-DF2 relaxation of a slab in our DFT code, 10 runs (92 to 97 atoms): 44 to 295 s each on 16 vCPUs (AMD EPYC, Intel Xeon).", "rev-vdW-DF2 single point on a slab in our DFT code, with a search for lower electronic states, 3 runs (92 to 97 atoms): 23 to 829 s each on 16 vCPUs (AMD EPYC, Intel Xeon).", "a search for a fragment's poses with the learned potential PET-MAD (69 atoms): 88 s on 16 vCPUs (AMD EPYC).", "a search for a fragment's poses among spectators with the learned potential PET-MAD (97 atoms): 262 s on 16 vCPUs (AMD EPYC).", "r²SCAN+rVV10 single point on a slab in our DFT code, with a search for lower electronic states, 2 runs (92 to 97 atoms): 138 to 164 s each on 16 vCPUs (AMD EPYC).", "optB88-vdW single point on a slab in our DFT code, with a search for lower electronic states, 2 runs (92 to 97 atoms): 47 to 95 s each on 16 vCPUs (AMD EPYC, Intel Xeon).", "RPBE single point on a slab in our DFT code, with a search for lower electronic states, 2 runs (92 to 97 atoms): 36 to 137 s each on 16 vCPUs (AMD EPYC, Intel Xeon).", "rev-vdW-DF2 force constants of an adsorbate by finite differences in our DFT code (97 atoms): 451 s on 16 vCPUs (AMD EPYC)."]}